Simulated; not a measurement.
{"property": "core-level binding energies and their shifts (XPS)", "surface": "Pt(111), with a quarter layer of O in fcc hollows (2×2)", "species": "What this step leaves on the surface.", "step": "Dissociative adsorption, on Pt(111), with a quarter layer of O in fcc hollows (2×2): Pt(MeCp)Me₃ dissociates at a C–H bond of the ring's methyl", "equation": "Pt(MeCp)Me₃ → C₉H₁₅Pt* + H*", "notation": "A star marks what is bound to the surface. MeCp is methylcyclopentadienyl and Me is methyl.", "molecules": ["Pt(MeCp)Me₃, trimethyl(methylcyclopentadienyl)platinum"], "structure_from": "r²SCAN+rVV10 in our DFT code relaxed it, after a search with a learned potential. In that functional the step's energy is -1.82 eV, where a negative one is downhill. That doesn't show that the step occurs, and the product may have lower forms.", "series": ["Core levels after a step on several surfaces: Pt(MeCp)Me₃ dissociates at a C–H bond of the ring's methyl, changing the surface"], "slab": "The slab was cut from the bulk crystal, with 4 atomic layers. The lowest 2 are held at the bulk's places. Here its cell has 65 Pt, 4 O, 9 C and 16 H in all, on 1.07 nm², which makes 0.94 of the added species per nm².", "definition": "A binding energy is the energy that takes one electron out of that atom's core shell, with the other electrons relaxed and the nuclei held, as in the main line of an X-ray photoelectron spectrum (XPS). It counts from the Fermi level. For a shift from a gas, the clean face's work function is added. A shift is this line less the other, so that a positive one is a higher binding energy. Its initial-state part is the change in the depth of the shell's Kohn–Sham level without a hole, and its final-state part is the rest, which is negative where the hole is better screened. Satellites, multiplets and vibrations are left out.", "method": "Plane-wave PAW DFT in VASP 6.6.1, in r²SCAN, RPBE and PBEsol, all on that one structure, with a cutoff of 450 eV, real-space projectors, Gaussian smearing of 0.15 eV, a Γ-centred 3×3 mesh, and the Coulomb kernel cut off across the vacuum. The PAW files are Pt, O, C and H. Each energy is the difference of two self-consistent total energies, with and without the hole (ΔSCF). The hole is spherical and has no spin, and the rest of the core is frozen. The runs have no spin. The electron goes to the Fermi level. Our own classical correction, for a charge and its mirror image with the calculated dipole, takes out the repulsion of the hole's periodic images. Charges are Bader's, from critic2, and count the hole's own. They're only a rough guide to a shift, since a hole makes its atom's basin swell, and the border between two atoms of one element moves easily. So a species' gain of Bader electrons overstates what the hole draws from the slab, most of all where its atom is bonded to the surface. A bond here is a distance within about 0.4 Å of the sum of two covalent radii.", "scale": "The calculation gives only differences, so each functional is made to match one measured line of each element, which no shift depends on: Pt 4f7/2 at 71.07 eV from the Fermi level in platinum (as given by NIST Technical Note 1289); C 1s at 290.84 eV in CH4 gas (as given by Wang and Chong, 2025); O 1s at 539.9 eV in H2O gas (as given by Ozaki et al., 2016).", "known_errors": "Our lab check was on faces of metals, clean and with atoms or small molecules. r²SCAN missed 19 measured shifts of the substrate's own top atoms by 0.07 eV on average, or 20% of their mean size (RPBE by 0.06 eV and PBEsol by 0.06 eV), and by 0.1 at most, and had the right sign in 15 of the 15 of 0.2 eV or more. It missed 34 binding energies by 0.20 eV on average, or 0.05% (RPBE by 0.26 eV and PBEsol by 0.27 eV), and by 0.7 at most. In a change of those from one species or surface to another it missed by 0.29 eV, or 23% of the changes' mean size. That met our own marks. It had no case like this one, with such a species on this sort of substrate, so these values' errors may be larger. A transition metal's own line in a compound is less sure: r²SCAN missed 6 measured shifts of Ti, Cr, Fe and Co between gases by 0.45 eV on average, or 18% (HSE06 by 0.30 eV). On the molecules by which we chose the PAW files, r²SCAN's shifts differed on average from those of all-electron PySCF, whose whole core relaxes, by 0.03 eV for Pt (2%; 3 molecules; 0.05 eV in the final-state part alone), 0.05 eV for C (1%; 10 molecules; 0.03 eV in the final-state part alone) and 0.03 eV for O (2%; 8 molecules; 0.05 eV in the final-state part alone). In tests on Al, Cu or Ru, a line moved by 0.02 eV on average and 0.07 at most with the holes twice as far apart, at the same coverage (6 holes, in PBEsol); by 0.01 eV on average and 0.02 at most with a finer k-mesh (6 holes, in PBEsol); by 0.04 eV on average and 0.14 at most with a cutoff of 600 eV and exact projectors (6 holes, in r²SCAN). At the top of a tall species the holes' distance moved one by 0.11 eV. No thicker slab of a metal was tested. No shift of a surface species from a free molecule was checked against measurements, and such a one also has the error of the face's vacuum level. The lines are for this coverage, and include the field of the species in the other cells. In three PBEsol tests outside metals, a quarter of the coverage moved a line by 0.14 to 0.37 eV, or 14 to 27% of the species' change to the vacuum level. A line also depends on its structure: bonds 0.02 Å shorter moved one molecule's Hf 4f by 0.22 eV.", "doubts_on_the_structure": ["The program warned of the electronic state or energy of the lowest product (unconfirmed nonmagnetic state)."], "substrate": {"about": "Its own lines are of a hole in a supercell of 64 atoms of the bulk crystal, at the slab's calculated lattice. The scales' crystals have lattices of their own, so even a pure metal's line can differ a little from the one that sets its scale.", "binding_energy_eV": {"Pt 4f7/2": {"r²SCAN": 71.06, "RPBE": 71.06, "PBEsol": 71.06}}, "clean_face's_work_function_eV": {"r²SCAN": 5.87, "RPBE": 5.56, "PBEsol": 5.85}, "work_function_with_the_species_in_r²SCAN_eV": 4.33}, "lines": [{"line": "Pt 4f7/2", "atom": "Pt1", "which_is": "Pt in C9H15Pt, bonded to 8 C", "atoms_like_it_with_itself": 1, "bond_lengths_ang": {"C": "2.05 to 2.48"}, "height_over_the_clean_face's_outermost_heavy_atom_ang": 3.5, "binding_energy_eV": {"r²SCAN": 73.08, "RPBE": 72.86, "PBEsol": 72.74}, "shifts": [{"from": "the substrate's own line", "eV": {"r²SCAN": 2.02, "RPBE": 1.8, "PBEsol": 1.68}, "initial-state_part_in_r²SCAN_eV": 0.72, "final-state_part_in_r²SCAN_eV": 1.3}, {"from": "free Pt(MeCp)Me3's Pt bonded to 8 C", "eV": {"r²SCAN": -0.05, "RPBE": -0.3, "PBEsol": -0.11}, "initial-state_part_in_r²SCAN_eV": 2.16, "final-state_part_in_r²SCAN_eV": -2.21}], "in_r²SCAN": {"bader_charge_without_and_with_the_hole_e": [0.48, 0.44], "species'_gain_of_bader_electrons_with_the_hole": 0.83, "correction_for_the_hole's_images_already_included_eV": -0.02}}, {"line": "C 1s", "atom": "C2", "which_is": "C in C9H15Pt, bonded to 2 H and C, and to Pt of the surface", "atoms_like_it_with_itself": 1, "bond_lengths_ang": {"H": [1.09, 1.09], "C": [1.46], "surface Pt": [2.08]}, "height_over_the_clean_face's_outermost_heavy_atom_ang": 1.0, "binding_energy_eV": {"r²SCAN": 283.58, "RPBE": 283.62, "PBEsol": 283.66}, "shifts": [{"from": "free Pt(MeCp)Me3's C bonded to 3 H and C", "eV": {"r²SCAN": -1.36, "RPBE": -1.55, "PBEsol": -1.3}, "initial-state_part_in_r²SCAN_eV": 1.8, "final-state_part_in_r²SCAN_eV": -3.16}], "in_r²SCAN": {"bader_charge_without_and_with_the_hole_e": [-0.06, -1.08], "species'_gain_of_bader_electrons_with_the_hole": 0.84, "correction_for_the_hole's_images_already_included_eV": 0.0}}, {"line": "C 1s", "atom": "C3", "which_is": "C in C9H15Pt, bonded to H, 2 C and Pt, and to Pt of the surface", "atoms_like_it_with_itself": 1, "bond_lengths_ang": {"H": [1.09], "C": [1.47, 1.48], "Pt": [2.48], "surface Pt": [2.2]}, "height_over_the_clean_face's_outermost_heavy_atom_ang": 1.2, "binding_energy_eV": {"r²SCAN": 284.12, "RPBE": 284.17, "PBEsol": 284.23}, "shifts": [{"from": "free Pt(MeCp)Me3's C bonded to H, 2 C and Pt (the mean of 2 such atoms, at 289.99 eV in r²SCAN)", "eV": {"r²SCAN": 0.0, "RPBE": -0.2, "PBEsol": -0.04}, "initial-state_part_in_r²SCAN_eV": 2.15, "final-state_part_in_r²SCAN_eV": -2.15}], "in_r²SCAN": {"bader_charge_without_and_with_the_hole_e": [-0.17, -1.13], "species'_gain_of_bader_electrons_with_the_hole": 0.76, "correction_for_the_hole's_images_already_included_eV": -0.01}}, {"line": "C 1s", "atom": "C4", "which_is": "C in C9H15Pt, bonded to 3 C and Pt", "atoms_like_it_with_itself": 1, "bond_lengths_ang": {"C": [1.42, 1.46, 1.48], "Pt": [2.39]}, "height_over_the_clean_face's_outermost_heavy_atom_ang": 1.3, "binding_energy_eV": {"r²SCAN": 284.44, "RPBE": 284.44, "PBEsol": 284.56}, "shifts": [{"from": "free Pt(MeCp)Me3's C bonded to 3 C and Pt", "eV": {"r²SCAN": -0.23, "RPBE": -0.44, "PBEsol": -0.27}, "initial-state_part_in_r²SCAN_eV": 2.1, "final-state_part_in_r²SCAN_eV": -2.33}], "in_r²SCAN": {"bader_charge_without_and_with_the_hole_e": [-0.13, -1.19], "species'_gain_of_bader_electrons_with_the_hole": 0.77, "correction_for_the_hole's_images_already_included_eV": -0.01}}, {"line": "C 1s", "atom": "C5", "which_is": "C in C9H15Pt, bonded to H, 2 C and Pt", "atoms_like_it_with_itself": 3, "bond_lengths_ang": {"H": [1.08], "C": [1.4, 1.44], "Pt": [2.33]}, "height_over_the_clean_face's_outermost_heavy_atom_ang": 2.0, "binding_energy_eV": {"r²SCAN": 284.27, "RPBE": 284.28, "PBEsol": 284.34}, "shifts": [{"from": "free Pt(MeCp)Me3's C bonded to H, 2 C and Pt (the mean of 2 such atoms, at 290.23 eV in r²SCAN, which lie from 290.20 to 290.27)", "eV": {"r²SCAN": -0.09, "RPBE": -0.32, "PBEsol": -0.15}, "initial-state_part_in_r²SCAN_eV": 1.94, "final-state_part_in_r²SCAN_eV": -2.03}], "in_r²SCAN": {"bader_charge_without_and_with_the_hole_e": [-0.1, -1.23], "species'_gain_of_bader_electrons_with_the_hole": 0.7, "range_of_the_like_atoms'_initial-state_shifts_from_this_one_eV": [-0.08, 0.01], "correction_for_the_hole's_images_already_included_eV": -0.02}}, {"line": "C 1s", "atom": "C6", "which_is": "C in C9H15Pt, bonded to 3 H and Pt", "atoms_like_it_with_itself": 2, "bond_lengths_ang": {"H": [1.09, 1.09, 1.09], "Pt": [2.05]}, "height_over_the_clean_face's_outermost_heavy_atom_ang": 4.4, "doubt": "The hole draws much of an electron from the slab, although it lies over 4 Å above the surface. That state may be weak in a spectrum, whose main line would then lie higher.", "binding_energy_eV": {"r²SCAN": 283.66, "RPBE": 283.72, "PBEsol": 283.72}, "shifts": [{"from": "free Pt(MeCp)Me3's C bonded to 3 H and Pt", "eV": {"r²SCAN": 0.25, "RPBE": 0.03, "PBEsol": 0.19}, "initial-state_part_in_r²SCAN_eV": 1.93, "final-state_part_in_r²SCAN_eV": -1.68}], "in_r²SCAN": {"bader_charge_without_and_with_the_hole_e": [-0.1, -1.05], "species'_gain_of_bader_electrons_with_the_hole": 0.72, "range_of_the_like_atoms'_initial-state_shifts_from_this_one_eV": [0.0, 0.14], "correction_for_the_hole's_images_already_included_eV": -0.1}}, {"line": "C 1s", "atom": "C7", "which_is": "C in C9H15Pt, bonded to 3 H and Pt", "atoms_like_it_with_itself": 1, "bond_lengths_ang": {"H": [1.09, 1.09, 1.09], "Pt": [2.05]}, "height_over_the_clean_face's_outermost_heavy_atom_ang": 5.1, "doubt": "The hole draws much of an electron from the slab, although it lies over 4 Å above the surface. That state may be weak in a spectrum, whose main line would then lie higher.", "binding_energy_eV": {"r²SCAN": 283.84, "RPBE": 283.87, "PBEsol": 283.88}, "shifts": [{"from": "free Pt(MeCp)Me3's C bonded to 3 H and Pt", "eV": {"r²SCAN": 0.43, "RPBE": 0.17, "PBEsol": 0.34}, "initial-state_part_in_r²SCAN_eV": 2.5, "final-state_part_in_r²SCAN_eV": -2.07}], "in_r²SCAN": {"bader_charge_without_and_with_the_hole_e": [-0.04, -1.04], "species'_gain_of_bader_electrons_with_the_hole": 0.83, "correction_for_the_hole's_images_already_included_eV": -0.09}}, {"line": "Pt 4f7/2", "atom": "Pt8", "which_is": "surface Pt bonded to 9 Pt, and to C of the species", "atoms_like_it_with_itself": 2, "bond_lengths_ang": {"Pt": "2.74 to 2.87", "species C": [2.2]}, "height_over_the_clean_face's_outermost_heavy_atom_ang": -1.0, "binding_energy_eV": {"r²SCAN": 71.22, "RPBE": 71.16, "PBEsol": 71.16}, "shifts": [{"from": "the substrate's own line", "eV": {"r²SCAN": 0.16, "RPBE": 0.1, "PBEsol": 0.1}, "initial-state_part_in_r²SCAN_eV": 0.01, "final-state_part_in_r²SCAN_eV": 0.15}], "in_r²SCAN": {"bader_charge_without_and_with_the_hole_e": [0.08, 0.11], "range_of_the_like_atoms'_initial-state_shifts_from_this_one_eV": [0.0, 0.11], "correction_for_the_hole's_images_already_included_eV": 0.0}}, {"line": "O 1s", "atom": "O9", "which_is": "surface O bonded to H and Pt", "atoms_like_it_with_itself": 1, "bond_lengths_ang": {"H": [0.97], "Pt": [2.0]}, "height_over_the_clean_face's_outermost_heavy_atom_ang": 0.9, "binding_energy_eV": {"r²SCAN": 529.58, "RPBE": 529.62, "PBEsol": 529.71}, "in_r²SCAN": {"bader_charge_without_and_with_the_hole_e": [-1.05, -0.78], "correction_for_the_hole's_images_already_included_eV": 0.0}}], "agreement_of_the_functionals": {"shifts_whose_sign_they_agree_on": 4, "shifts_whose_sign_they_disagree_on": 0, "other_shifts_within_0.1_eV_of_zero_in_one_or_more": 5, "their_mean_span": "0.22 eV, or 44% of the shifts' mean size"}, "clean_face's_top_atoms'_binding_energies_in_r²SCAN_eV": ["O bonded to 3 Pt, 0.0 Å deep: 530.16", "Pt bonded to O and 9 Pt, 1.1 Å deep: 71.41", "Pt bonded to 9 Pt, 1.3 Å deep: 70.64", "Pt bonded to 12 Pt, 3.5 Å deep: 70.99"], "structure": {"about": "In Å, with z along the outward normal. The atoms with lines are numbered, and the rest of the species and the slab's nearest atoms follow.", "cell_ang": [[11.102, 0.0, 0.0], [-5.551, 9.615, 0.0], [0.0, 0.0, 25.0]], "atoms": ["Pt1 0.00 0.00 0.00", "C2 -2.21 -0.55 -2.49", "C3 0.39 -0.55 -2.38", "C4 -0.94 0.09 -2.19", "C5 0.68 1.61 -1.53", "C6 -1.46 -1.14 0.88", "C7 -0.20 1.28 1.59", "Pt8 0.49 -0.67 -4.58", "O9 -0.82 -3.23 -2.59", "C -0.73 1.42 -1.76", "C 1.35 0.42 -1.85", "H 0.50 -1.62 -2.23", "H -3.07 0.03 -2.15", "H -2.26 -1.60 -2.18", "H -1.51 2.16 -1.62", "H 1.14 2.54 -1.23", "H 2.42 0.26 -1.79", "H -0.50 0.74 2.48", "H -0.95 2.01 1.31", "H 0.77 1.76 1.75", "C 1.35 -1.02 1.16", "H 2.29 -0.48 1.16", "H 1.48 -2.00 0.70", "H 0.99 -1.15 2.18", "H -1.51 -2.07 0.30", "H -1.25 -1.37 1.92", "H -2.41 -0.61 0.80", "H -0.72 -4.17 -2.44", "Pt -0.88 -3.05 -4.59", "Pt -2.26 -0.66 -4.56", "O -3.64 -6.25 -3.55", "Pt 3.24 -0.63 -4.71", "Pt 1.91 1.69 -4.74", "Pt -0.88 1.75 -4.78", "Pt 1.90 -3.06 -4.79", "Pt 1.91 0.13 -6.93", "Pt -0.88 0.12 -6.98", "Pt 0.49 -2.26 -6.97", "Pt -3.66 1.68 -4.72", "O -3.65 3.34 -3.53", "Pt -4.99 -0.63 -4.71", "Pt -3.65 -3.06 -4.80", "O 4.67 -1.46 -3.53", "Pt 0.47 -5.45 -4.73", "Pt -2.20 -5.44 -4.74"]}, "run_times": ["the ground state of a slab in VASP, in PBEsol and then RPBE and then r²SCAN (94 atoms): 2,146 s on 16 vCPUs (Intel Xeon).", "a core hole of a slab in VASP, in PBEsol and then RPBE and then r²SCAN, 9 runs (94 atoms): 1,789 to 3,295 s each on 16 vCPUs (AMD EPYC, Intel Xeon)."]}